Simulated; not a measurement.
{"formula": "Sr2BiIn3O8", "space_group": "R3m", "property": "effective masses", "method": {"name": "r²SCAN without spin–orbit coupling or phonons, as the bare bands' conductivity masses, averaged over each edge's carriers at 300 K", "program": "The DFT code and BoltzTraP2 26.3.1", "known_error": "Without spin–orbit coupling, masses in compounds of Tl, Pb, Bi, Po or At can be far off, and in our tests on two lead chalcogenides were about four times the measured ones or more."}, "notes": ["A carrier's mass is the harmonic mean over directions.", "The distance to the next band is the least at one k-point, among the states within 0.1 eV of the edge.", "Spin–orbit coupling on its heavy atoms can change the masses markedly.", "Coordinates of k are in the reciprocal axes of the conventional cell.", "The remaining notes are on the crystal's structure and ground state.", "With spin–orbit coupling a gap in r²SCAN is usually too narrow, so it needn't be nearer the real one than the gap without."], "values": {"electron_mass_mₑ": 0.69, "electron_masses_by_direction_mₑ": {"in the ab plane": 0.65, "along c": 0.82}, "electron_density_of_states_mass_mₑ": 0.67, "effective_density_of_conduction_states_at_300_K_per_cm3": 1.4e+19, "conduction_bottom_at": "zone-boundary point k = (0, 0, 1.5)", "distance_to_the_next_conduction_band_eV": 0.93, "hole_mass_mₑ": 1.2, "hole_masses_by_direction_mₑ": {"in the ab plane": 5.5, "along c": 0.48}, "hole_density_of_states_mass_mₑ": 4.6, "effective_density_of_valence_states_at_300_K_per_cm3": 2.5e+20, "valence_top_at": "near k = (0.1, 0.1, 1.5)", "distance_to_the_next_valence_band_eV": 0.5}, "structure": {"cell": {"a": 6.616, "c": 17.718}, "sites": [["Sr", "3a", 0, 0, 0], ["Sr", "3a", 0, 0, 0.3737], ["Bi", "3a", 0, 0, 0.6177], ["In", "9b", 0.1705, 0.8295, 0.8306], ["O", "3a", 0, 0, 0.232], ["O", "3a", 0, 0, 0.7783], ["O", "9b", 0.1505, 0.8495, 0.0975], ["O", "9b", 0.1705, 0.8295, 0.569]], "relaxed_in": "r²SCAN", "starting_structure": "a calculated one from the Alexandria database"}, "ground_state": {"method": "r²SCAN", "program": "dft", "energy_above_hull_meV_per_atom": 97, "magnetic_order": "none"}, "notes_on_the_results": {"notes": ["The valence band comes within 0.02 eV of its top at the zone-boundary point k = (0, 0, 1.5) too.", "The remaining notes are on the crystal's structure and ground state.", "Without spin–orbit coupling, a wide gap in r²SCAN of an oxide of Bi is typically within about 10% of the measured edge of absorption."]}, "run_times": {"this_property": ["r²SCAN single point with band energies, 2 runs (14 atoms, 50 k-points): 11 s (bands at 1 k-point) and 20 s (bands at 40 k-points) on 4 vCPUs (AMD EPYC).", "r²SCAN single point with band energies, 4 runs (14 atoms, 50 k-points): from 19 s to 29 s (both of those: bands at 320 k-points) on 16 vCPUs (AMD EPYC), summing to 92 s.", "BoltzTraP2, band interpolation and Boltzmann transport (14 atoms, 2 bands, 485 irreducible k-points): 5 s on 4 vCPUs (AMD EPYC).", "Together these used 27 vCPU-minutes."]}}